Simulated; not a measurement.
{"material": "amorphous SiO₂/largely crystalline HfO₂ with an oxide layer of Tb, at 10.9×10¹⁴ cations/cm²", "family": "thinner and thicker dipole layers between amorphous silica and largely crystalline hafnia", "design": {"dopant": "Tb", "codopant": null, "share": 50, "cations": 12}, "added_cations_1e14_per_cm2": {"Tb": 10.88}, "method": "Learned potentials made this structure. NEP89 quenched the two films, and PET-MAD relaxed them, and then, with every mass set to 25 u, melted the middle of the stack at 5000 K, held it at 3200 K for 4.5 ps, cooled it to 1400 K in 9 ps and then to 100 K, and relaxed it. r²SCAN in our DFT code at 500 eV (PAW, Γ point, dipole correction) then relaxed it for up to 12 steps, towards 0.12 eV/Å. Atoms tagged 0 stayed where the potentials put them, and those tagged 2 moved as one body. The undoped stacks' and crystalline oxides' values were calculated beforehand in our DFT code, with the same PAW files. A threshold shift is the vacuum step of a blank, which is the same stack with a layer of HfO₂, less this stack's. The learned potential is poor for open 4f shells, so it melted Y in place of Tb, and only the DFT relaxation tells the two apart. There Tb is trivalent, with its 4f electrons held in the core, so their levels are left out of the gap. The blank's layer has as many cations as this one. What HSE06 adds to the blank is taken from a blank with eight. No cell was tested for whether bonds still join the silica to the hafnia.", "check_against_measurements": "At this dose the method failed its check. With La, Al and Y, mean shifts from the blank were 0.37 V off, where predicting no shift gives 0.29, though the three came out in the measured order. From the stack with no layer, which wasn't the check's zero, they were 0.20 V off. The measured values were interpolated or scaled from other doses, and the other elements and quantities are unchecked at this one. No measured shift was compared for Tb.", "limits": "There is no silicon channel, gate metal or fixed charge, and the layer was put at the interface by hand. The potentials have no explicit long-range electrostatics. PET-MAD's energies favour large dipoles more than r²SCAN's do, so it probably exaggerates differences between layers. The slab's free faces can set its gap. The melt's height is fixed by an assumed volume for each oxide, which the added thickness mostly repeats.", "note": "This is one small glass. Its step scatters from glass to glass by 0.6 to 1.2 V, depending on the layer, so only the mean of many is a prediction. A state's shares are as our DFT code divides it among the atoms, and another division would give other shares.", "caution": "Some of these results are doubtful; see the notes after them.", "zero_of_the_shifts": "The blank only adds HfO₂ to HfO₂, which should shift nothing, yet its vacuum step lies 0.41 ± 0.05 V from that of the stack with no layer, for an unknown cause. So the zero of these shifts is unsure by about that much, and those from the blank were mostly more negative than the measured ones.", "threshold_shift_of_all_cells_V": {"mean": -0.633, "standard_error": 0.089, "cells": 128, "mean_from_the_stack_with_no_layer": -0.223}, "r2SCAN": {"vacuum_step_hafnia_less_silica_eV": -3.015, "slab_gap_eV": 2.816, "highest_filled_state_shares": {"Si": 0.03, "O": 0.96, "Hf": 0.0, "Tb": 0.01}, "lowest_empty_state_shares": {"Si": 0.0, "O": 0.4, "Hf": 0.6, "Tb": 0.0}, "threshold_shift_V": 1.511, "largest_force_left_eV_per_angstrom": 0.105, "dopants": {"Tb": {"effective_coordination_number": 5.33, "oxygen_bond_angstrom": 2.268, "share_of_its_oxygens_on_Si": 0.38, "share_of_its_oxygens_on_Hf": 0.51}}, "Si_O_Si_bridges": 41, "oxygens_on_one_Si": 14, "O_O_bonds": 0}, "structure_from_the_learned_potentials": {"cell_angstrom": [10.5, 10.5, 31.0], "elements": "Si O Si O O O O O O Si O O Si O O O Si O O O Si O O O Si O O O O O Si O Si Si Si Si Si Si O O O O O Si Si O O O Si O O Si O Si Si O O Si O Si O O O O Si O O O O O Si O O Hf O O O O O O O O Hf Hf O Hf O O Hf O O O O O O O O O Hf Hf Hf Hf Hf Hf Hf O Hf O O O O O Hf Hf Hf Hf O O O Hf O O O Hf O O O Hf O O O O O Hf Hf O O O O Hf O Hf O O O Tb Tb O O Tb O O O O Tb Tb Tb O Tb Tb Tb O O O Tb Tb O O O O Tb O O O", "tags": "001010011000010001111111000001010000111000110110110101100110010001101110211221221112112121212112221212111221111211212211222211222212122112121221111111111111111111111111111111", "positions_angstrom": [[4.132, 8.754, 6.2], [2.688, 8.373, 5.498], [0.56, 3.407, 17.148], [7.721, 10.191, 6.561], [0.72, 2.104, 18.12], [3.812, 10.216, 6.808], [1.936, 1.716, 6.319], [3.871, 3.089, 10.347], [5.921, 0.209, 12.978], [5.612, 3.394, 6.912], [0.353, 2.418, 8.408], [10.269, 0.332, 6.914], [8.254, 7.881, 8.736], [9.255, 3.071, 10.566], [8.756, 3.938, 8.171], [3.432, 5.638, 8.618], [9.342, 2.672, 9.002], [1.684, 1.672, 10.965], [3.942, 6.279, 12.185], [6.136, 1.984, 10.923], [4.088, 7.749, 11.61], [6.01, 4.576, 10.894], [10.355, 2.358, 12.752], [1.569, 6.312, 10.407], [0.407, 1.832, 6.87], [3.043, 1.366, 8.588], [9.001, 9.326, 8.718], [4.945, 4.82, 6.489], [0.233, 7.231, 5.82], [1.485, 6.687, 13.34], [9.237, 6.753, 6.258], [3.526, 7.901, 10.079], [8.638, 3.799, 6.544], [2.546, 6.866, 9.243], [3.883, 5.871, 7.063], [1.753, 7.31, 6.346], [0.833, 6.413, 11.877], [7.796, 5.433, 13.863], [4.019, 0.528, 10.953], [9.83, 2.774, 6.043], [2.514, 5.866, 6.168], [5.71, 3.415, 8.516], [0.1, 4.959, 11.916], [0.829, 1.117, 12.241], [7.04, 8.724, 6.342], [6.33, 4.915, 14.323], [10.35, 10.428, 11.68], [8.46, 1.379, 8.524], [5.518, 3.31, 10.109], [1.653, 0.597, 13.521], [4.424, 7.41, 7.088], [9.76, 9.037, 12.282], [5.634, 8.903, 5.538], [7.28, 7.732, 11.636], [9.655, 3.671, 12.043], [9.16, 6.843, 7.881], [8.917, 5.226, 5.83], [3.107, 1.647, 10.183], [7.822, 7.325, 10.167], [3.354, 1.25, 7.02], [6.888, 8.104, 7.864], [10.353, 7.708, 11.604], [7.098, 3.296, 6.247], [4.581, 2.198, 6.508], [8.854, 0.055, 7.674], [4.377, 2.241, 12.961], [8.474, 4.119, 13.074], [1.863, 7.658, 7.965], [5.715, 8.145, 11.707], [3.444, 8.771, 12.724], [5.126, 1.19, 11.973], [8.114, 7.74, 5.596], [9.199, 1.526, 25.447], [6.855, 1.146, 20.229], [7.882, 3.109, 19.888], [6.39, 1.523, 25.498], [9.2, 5.028, 25.445], [7.072, 2.098, 15.535], [1.46, 3.275, 23.686], [3.955, 8.524, 25.448], [8.364, 6.56, 19.61], [8.044, 5.07, 21.807], [1.732, 8.456, 19.898], [10.494, 10.273, 25.074], [5.829, 6.947, 19.64], [3.891, 3.289, 21.39], [3.95, 1.531, 25.443], [3.891, 5.335, 17.02], [7.827, 1.525, 23.975], [0.006, 1.741, 21.148], [3.991, 6.774, 23.489], [5.694, 8.937, 17.764], [9.206, 8.526, 25.448], [7.2, 9.127, 14.801], [5.812, 9.821, 20.476], [3.947, 5.028, 25.449], [6.389, 5.024, 25.499], [3.985, 3.282, 23.489], [6.957, 5.074, 19.709], [5.244, 6.775, 25.074], [8.991, 8.651, 15.702], [2.579, 5.026, 23.973], [9.199, 3.269, 21.425], [9.484, 6.828, 21.314], [7.105, 8.483, 19.089], [6.71, 3.275, 23.685], [10.497, 6.775, 25.07], [8.184, 8.45, 21.725], [6.363, 1.303, 18.34], [8.109, 1.408, 21.887], [0.225, 8.466, 21.653], [9.236, 3.274, 23.491], [1.608, 5.18, 19.846], [1.534, 1.49, 19.839], [7.827, 5.025, 23.974], [4.136, 10.48, 21.337], [9.239, 10.273, 23.49], [1.14, 5.026, 25.496], [8.565, 6.114, 15.114], [9.584, 10.125, 21.333], [1.14, 1.524, 25.502], [6.396, 8.526, 25.5], [6.713, 10.274, 23.682], [5.239, 3.275, 25.072], [2.812, 5.045, 21.828], [5.278, 1.761, 21.341], [6.715, 6.776, 23.688], [5.247, 10.273, 25.073], [1.463, 10.275, 23.686], [3.99, 10.272, 23.491], [8.313, 10.216, 19.702], [9.24, 6.776, 23.488], [0.439, 6.916, 19.707], [2.582, 8.526, 23.974], [2.576, 1.526, 23.975], [2.717, 1.518, 21.857], [2.993, 6.631, 19.657], [1.466, 6.777, 23.68], [0.136, 7.493, 16.162], [10.49, 3.274, 25.074], [8.229, 8.007, 17.477], [7.832, 8.525, 23.976], [1.147, 8.524, 25.497], [3.11, 8.661, 21.522], [6.942, 4.807, 17.792], [2.388, 5.552, 15.391], [8.255, 1.782, 17.23], [10.053, 9.071, 13.878], [0.909, 4.833, 17.954], [4.381, 0.283, 17.534], [9.065, 0.129, 16.034], [3.703, 10.301, 15.365], [3.324, 0.541, 19.58], [8.151, 9.073, 12.043], [5.407, 3.944, 16.225], [4.401, 6.646, 21.297], [7.768, 0.673, 14.146], [0.025, 4.779, 21.057], [4.842, 4.485, 12.718], [5.069, 8.982, 14.283], [3.027, 1.987, 14.782], [1.399, 3.394, 15.788], [2.708, 8.88, 18.245], [2.543, 3.333, 19.864], [9.272, 5.967, 17.224], [4.134, 7.33, 17.695], [3.697, 4.15, 14.575], [9.464, 3.632, 16.932], [0.629, 10.163, 19.854], [3.458, 7.576, 15.444], [1.891, 8.789, 14.358], [4.16, 2.205, 16.63], [7.587, 6.572, 12.7], [5.285, 4.597, 20.79]]}, "structure_after_r2SCAN": {"cell_angstrom": [10.5, 10.5, 31.0], "elements": "Si O Si O O O O O O Si O O Si O O O Si O O O Si O O O Si O O O O O Si O Si Si Si Si Si Si O O O O O Si Si O O O Si O O Si O Si Si O O Si O Si O O O O Si O O O O O Si O O Hf O O O O O O O O Hf Hf O Hf O O Hf O O O O O O O O O Hf Hf Hf Hf Hf Hf Hf O Hf O O O O O Hf Hf Hf Hf O O O Hf O O O Hf O O O Hf O O O O O Hf Hf O O O O Hf O Hf O O O Tb Tb O O Tb O O O O Tb Tb Tb O Tb Tb Tb O O O Tb Tb O O O O Tb O O O", "tags": "001010011000010001111111000001010000111000110110110101100110010001101110211221221112112121212112221212111221111211212211222211222212122112121221111111111111111111111111111111", "positions_angstrom": [[4.132, 8.754, 6.2], [2.688, 8.373, 5.498], [0.573, 3.405, 16.701], [7.721, 10.191, 6.561], [0.666, 2.148, 17.745], [3.812, 10.216, 6.808], [1.936, 1.716, 6.319], [3.952, 3.071, 10.367], [5.996, 0.108, 12.809], [5.612, 3.394, 6.912], [0.353, 2.418, 8.408], [10.269, 0.332, 6.914], [8.254, 7.881, 8.736], [9.231, 3.08, 10.557], [8.756, 3.938, 8.171], [3.432, 5.638, 8.618], [9.342, 2.672, 9.002], [1.679, 1.759, 10.952], [4.034, 6.24, 12.015], [6.19, 1.795, 10.735], [4.124, 7.736, 11.505], [6.244, 4.386, 10.895], [10.171, 2.124, 12.67], [1.596, 6.251, 10.384], [0.407, 1.832, 6.87], [3.043, 1.366, 8.588], [9.001, 9.326, 8.718], [4.945, 4.82, 6.489], [0.233, 7.231, 5.82], [1.557, 6.623, 13.263], [9.237, 6.753, 6.258], [3.519, 7.936, 10.014], [8.638, 3.799, 6.544], [2.546, 6.866, 9.243], [3.883, 5.871, 7.063], [1.753, 7.31, 6.346], [0.874, 6.28, 11.84], [7.883, 5.5, 13.834], [3.965, 0.508, 10.936], [9.83, 2.774, 6.043], [2.514, 5.866, 6.168], [5.71, 3.415, 8.516], [0.288, 4.752, 11.942], [0.81, 1.015, 12.114], [7.04, 8.724, 6.342], [6.438, 4.982, 14.347], [10.511, 10.264, 11.418], [8.46, 1.379, 8.524], [5.606, 3.208, 10.08], [1.646, 0.513, 13.385], [4.424, 7.41, 7.088], [9.845, 8.939, 12.088], [5.634, 8.903, 5.538], [7.307, 7.735, 11.563], [9.681, 3.591, 12.037], [9.16, 6.843, 7.881], [8.917, 5.226, 5.83], [3.112, 1.675, 10.168], [7.824, 7.246, 10.128], [3.354, 1.25, 7.02], [6.888, 8.104, 7.864], [10.29, 7.495, 11.552], [7.098, 3.296, 6.247], [4.581, 2.198, 6.508], [8.854, 0.055, 7.674], [4.584, 2.218, 12.866], [8.569, 4.175, 13.074], [1.863, 7.658, 7.965], [5.749, 8.167, 11.611], [3.489, 8.723, 12.626], [5.187, 1.108, 11.847], [8.114, 7.74, 5.596], [9.325, 1.486, 24.973], [6.952, 1.146, 19.798], [8.051, 3.049, 19.432], [6.516, 1.484, 25.024], [9.326, 4.988, 24.971], [7.068, 2.082, 15.196], [1.586, 3.235, 23.212], [4.082, 8.485, 24.974], [8.52, 6.454, 19.161], [8.214, 5.011, 21.367], [1.857, 8.429, 19.41], [10.62, 10.233, 24.6], [6.005, 6.893, 19.262], [3.997, 3.243, 20.926], [4.076, 1.491, 24.969], [3.866, 5.182, 16.91], [7.954, 1.486, 23.501], [0.144, 1.668, 20.732], [4.117, 6.734, 23.015], [5.924, 8.862, 17.372], [9.332, 8.487, 24.974], [7.373, 9.152, 14.581], [5.908, 9.798, 20.034], [4.073, 4.988, 24.975], [6.515, 4.984, 25.025], [4.111, 3.242, 23.015], [7.072, 5.009, 19.305], [5.37, 6.735, 24.6], [9.139, 8.785, 15.456], [2.705, 4.986, 23.499], [9.361, 3.226, 20.952], [9.64, 6.757, 20.824], [7.262, 8.467, 18.759], [6.836, 3.236, 23.211], [10.623, 6.735, 24.596], [8.296, 8.391, 21.192], [6.396, 1.371, 17.956], [8.235, 1.396, 21.442], [0.334, 8.409, 21.148], [9.362, 3.234, 23.017], [1.802, 5.133, 19.312], [1.611, 1.464, 19.365], [7.953, 4.986, 23.5], [4.228, 10.438, 20.884], [9.365, 10.234, 23.016], [1.267, 4.986, 25.022], [8.728, 6.293, 14.962], [9.712, 10.102, 20.844], [1.266, 1.484, 25.028], [6.522, 8.487, 25.026], [6.84, 10.234, 23.208], [5.366, 3.236, 24.598], [2.926, 4.995, 21.359], [5.369, 1.714, 20.913], [6.841, 6.737, 23.214], [5.373, 10.234, 24.599], [1.59, 10.236, 23.212], [4.116, 10.232, 23.017], [8.417, 10.259, 19.276], [9.366, 6.737, 23.014], [0.566, 6.868, 19.152], [2.709, 8.486, 23.5], [2.702, 1.486, 23.501], [2.818, 1.488, 21.402], [3.112, 6.635, 19.259], [1.592, 6.737, 23.206], [0.408, 7.677, 15.925], [10.616, 3.234, 24.6], [8.534, 8.143, 17.271], [7.958, 8.486, 23.502], [1.273, 8.484, 25.023], [3.192, 8.63, 21.101], [6.898, 4.656, 17.466], [2.442, 5.471, 15.187], [8.311, 1.922, 16.878], [10.174, 9.062, 13.663], [1.105, 4.827, 17.426], [4.482, 0.156, 17.196], [9.188, 0.268, 15.71], [3.781, 10.194, 15.106], [3.354, 0.447, 19.169], [8.229, 9.065, 11.89], [5.38, 3.775, 16.054], [4.533, 6.614, 20.86], [7.902, 0.707, 13.802], [0.185, 4.722, 20.51], [5.024, 4.51, 12.654], [5.214, 8.875, 14.082], [3.068, 1.9, 14.508], [1.379, 3.282, 15.34], [2.911, 8.815, 17.814], [2.671, 3.272, 19.386], [9.633, 6.16, 17.004], [4.357, 7.21, 17.326], [3.783, 4.072, 14.425], [9.51, 3.783, 16.562], [0.719, 10.123, 19.355], [3.677, 7.424, 15.211], [1.977, 8.74, 14.304], [4.026, 2.088, 16.448], [7.536, 6.586, 12.652], [5.404, 4.541, 20.382]]}, "notes_on_the_results": {"known_limit": "Where our DFT code holds a lanthanide's 4f shell in the core, it uses pslibrary's PAW files with an added f projector. That projector was set by agreement with VASP, so a repeat in VASP isn't wholly independent. "}, "run_times": ["melt and quench of 2 cells with the learned potential PET-MAD, 64 runs (174 atoms): 2,714 to 5,619 s each on 4 vCPUs (AMD EPYC, Intel Xeon).", "r²SCAN relaxation in our DFT code, 128 runs (174 atoms): 144 to 793 s each on 16 vCPUs (AMD EPYC, Intel Xeon).", "HSE06 single point in our DFT code, 4 runs (174 atoms): 538 to 1,112 s each on 16 vCPUs (AMD EPYC, Intel Xeon)."]}